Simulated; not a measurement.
{"formula": "HfTiPdAu", "space_group": "P4mm", "property": "optical response and colour of a metal", "method": {"name": "r²SCAN", "program": "dft", "known_error": "In our tests on 21 metals, its reflectance near 633 nm missed the measured one by 4 percentage points in the median, but by 19 to 28 in copper, TiN and AuAl₂, and in an earlier test by 38 in VN."}, "notes": ["The spectrum is that of independent particles, without local fields or spin–orbit coupling. The free electrons' damping isn't calculated, but taken as 0.1 eV. The transitions between bands are smeared by 0.1 eV, and their lifetimes, which would smooth peaks and dips, are left out.", "A reflectance is a flat surface's at normal incidence, and the colour is that of its mirror reflection in daylight. They and ε are means over polarisations. The film is free-standing and has that mean ε, and the sunlight is AM1.5G. The sphere is far smaller than the wavelength, and a value for a range is a mean over photon energy.", "r²SCAN puts the filled d bands of Au too high, so any transitions from them begin too low, in a true metal by some tenths of an eV.", "The lowest plasmon is taken as the first energy at which ε₁ rises through zero with an ε₂ under 2, or under 5 if that zero is sharp. The strongest peak of energy loss can lie far higher. Over 8 eV ε₁ often grazes zero, so the plasmon can be many eV wide, and another zero could have counted. Its energy hasn't been tested against measurement."], "values": {"unscreened_plasma_energy_of_free_electrons_eV": 3.87, "least_unscreened_plasma_energy_over_polarisations_eV": 3.19, "polarisation_of_plasmon_and_onset": "across c", "lowest_plasmon_eV": 12.33, "interband_onset_eV": null, "reflectance_percent": {"450 nm": 50, "550 nm": 49, "633 nm": 54, "650 nm": 54}, "permittivity_at_633_nm": {"ε1": -0.81, "ε2": 19}, "interband_ε2": {"0.5 eV": 32, "0.75 eV": 59, "1 eV": 37, "1.25 eV": 27, "1.5 eV": 27, "2 eV": 18, "3 eV": 16, "5 eV": 7.4}, "plasmonic_quality_−ε1/ε2_at_633_nm": 0.04, "colour_CIELAB": {"L*": 76, "a*": 2, "b*": 0, "C*": 2}, "sunlight_absorbed_by_an_opaque_piece_percent": 44, "daylight_through_a_10_nm_film_percent": 26, "width_of_hyperbolic_range_eV": 0.0, "absorption_of_a_small_sphere_in_water_um2_per_um3": {"400 to 700 nm": 14, "700 to 1350 nm": 5.1}, "mean_interband_ε2_from_800_to_2500_nm": 38}, "structure": {"cell": {"a": 3.36, "c": 6.188}, "sites": [["Hf", "1a", 0, 0, 0], ["Ti", "1b", 0.5, 0.5, 0.2937], ["Pd", "1b", 0.5, 0.5, 0.7729], ["Au", "1a", 0, 0, 0.5089]], "relaxed_in": "r²SCAN", "starting_structure": "a calculated one from the Alexandria database"}, "ground_state": {"method": "r²SCAN", "program": "dft", "energy_above_hull_meV_per_atom": 72, "magnetic_order": "none"}, "notes_on_the_results": {"notes": ["The free electrons' plasma energy is 3.87 eV (4.2 across c and 3.2 along c). The plasmon is given for light polarised across c, where the crystal conducts best. That polarisation's ε₁ first rises through zero at 0.56 eV, but with an ε₂ of 44 that is too damped to count as a plasmon. The lowest zero that is sharp, or has little loss, is the plasmon at 12.33 eV.", "Up to 8 eV, the mean ε₂ of the transitions between bands has local peaks of 59 at 0.8 eV and 10 at 6.0 eV. For light polarised across c, the ε₂ of the transitions between bands is already over 1 at 0.3 eV, the lowest energy that is looked at, so no onset is given. A clear window, in which it stays under 1 just above the plasmon, is looked for only where the plasmon lies under 5 eV.", "At 633 nm, by axis, ε is −4.8 + 21i across c and 7.1 + 15i along c. Depending on the polarisation, it reflects 59% across c and 43% along c, a contrast of 16 points.", "Between 0.5 and 5 eV, a small sphere of it in water absorbs with its most prominent peak at 4.96 eV, where its cross-section for each volume is 62 μm² per μm³ and ε is −0.69 + 7.4i. The sphere's plasmon needs ε₁ near −3.5 and a small ε₂.", "From 3.00 eV to 4.12 eV, ε₁ is negative for one polarisation and positive for another, and that is the widest of several such stretches. But to count as hyperbolic it has to be larger in size than ε₂ in both, and no such range is 0.05 eV wide. Within that stretch it comes nearest at 3.33 eV, where ε is −2.2 + 12i across c and 2.3 + 12i along c."]}, "run_times": {"this_property": ["r²SCAN single point with independent-particle optics (4 atoms, 810 k-points, 405-point k-mesh for the optics, 76 bands, k·p interpolation between the k-points): 42 s on 4 vCPUs (AMD EPYC)."]}}